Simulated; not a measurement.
{"formula": "Cr2MnZn", "space_group": "P4mm", "property": "electric field gradients and quadrupole couplings", "method": {"name": "r²SCAN", "program": "dft", "known_error": "In our tests on 74 crystals, none a known magnet or with a U, 83 quadrupole couplings lay typically 10% from the measured ones, but small ones can be far off, and in four salts with nearly degenerate d orbitals Fe's Mössbauer splittings were mostly 1.6 to 3 times too large."}, "notes": ["The gradients are for atoms at rest. Vzz is the tensor's principal value of largest size. A coupling is the size of eQVzz/h, for the isotope's tabulated quadrupole moment Q (Stone, IAEA, INDC(NDS)-0833, 2021). A site's number counts its element's sites in the structure's order.", "The gradients are those of the magnetic state, whose order, uneven filling of the orbitals or slight distortion can give a site a gradient or an asymmetry that the structure's symmetry forbids. Where it makes a site's atoms differ, the largest is given. An NQR line leaves out the hyperfine field of that order, which would split it.", "The remaining notes are on the crystal's structure and ground state.", "r²SCAN puts the magnetic metals Cr, Fe and Co too low in energy beside many of their compounds, so one that has been made can seem unstable, most of all where that element is among its competing phases.", "r²SCAN can give a metal moments that are too large, or that the real one lacks, and can choose the wrong order.", "r²SCAN's large moments on Cr made several metals' volumes over 5% too large in our tests."], "caution": "Some of these results are doubtful; see the notes after them.", "values": {"sites": {"Cr1": {"Vzz_1e21_V_per_m2": -2.46, "asymmetry": 0.0, "isotope": "53Cr", "quadrupole_coupling_size_MHz": 8.91, "highest_NQR_line_MHz": 4.46}, "Cr2": {"Vzz_1e21_V_per_m2": 0.81, "asymmetry": 0.0, "isotope": "53Cr", "quadrupole_coupling_size_MHz": 2.93, "highest_NQR_line_MHz": 1.46}, "Mn": {"Vzz_1e21_V_per_m2": -2.22, "asymmetry": 0.0, "Vzz_axis": "along c (towards a neighbouring Cr)", "isotope": "55Mn", "quadrupole_coupling_size_MHz": 17.7, "highest_NQR_line_MHz": 5.32}, "Zn": {"Vzz_1e21_V_per_m2": -2.58, "asymmetry": 0.0, "isotope": "67Zn", "quadrupole_coupling_size_MHz": 7.61, "highest_NQR_line_MHz": 2.28}}}, "structure": {"cell": {"a": 3.133, "c": 5.735}, "sites": [["Cr", "1a", 0, 0, 0], ["Cr", "1b", 0.5, 0.5, 0.2479], ["Mn", "1a", 0, 0, 0.4961], ["Zn", "1b", 0.5, 0.5, 0.7468]], "relaxed_in": "r²SCAN", "starting_structure": "a calculated one from the Alexandria database"}, "ground_state": {"method": "r²SCAN", "program": "dft", "energy_above_hull_meV_per_atom": 44, "magnetic_order": "antiferromagnetic"}, "notes_on_the_results": {"notes": ["By Löwdin's projections, Mn's d orbitals hold 5.59 electrons, and dxy + dx²−y² − (dxz + dyz)/2 − dz² is 0.00, with z along the axis of Vzz. These counts move charge from anions to cations, so they compare only between sites with like neighbours, and to about 0.03 electron. A positive imbalance makes Vzz more positive, but uneven p orbitals, which aren't counted, often outweigh it.", "At Cr1, Cr2 and Zn, a coarser mesh of k-points may change the gradient by up to a quarter, or by 0.04 × 10²¹ V/m² where it is small."]}, "run_times": {"this_property": ["r²SCAN single point with electric field gradients, 2 runs (8 atoms, spin-polarised): 23 s (1,568 k-points) and 37 s (3,380 k-points) on 16 vCPUs (AMD EPYC).", "r²SCAN single point (8 atoms, 1,936 k-points, spin-polarised): 35 s on 16 vCPUs (AMD EPYC).", "Together these used 25 vCPU-minutes."]}}